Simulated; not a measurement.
{"formula": "K2MnF4", "space_group": "I4/mmm", "property": "effective masses", "method": {"name": "r²SCAN+U without spin–orbit coupling or phonons, as the bare bands' conductivity masses, averaged over each edge's carriers at 300 K", "program": "The DFT code and BoltzTraP2 26.3.1"}, "notes": ["A carrier's mass is the harmonic mean over directions.", "The distance to the next band is the least at one k-point, among the states within 0.1 eV of the edge.", "The moments are held in their order, which a real crystal may have lost at 300 K. Another order, even of nearly the same energy, can halve or double a heavy mass.", "Values are capped at 50 mₑ. A heavier mass is only rough, and the interpolation's noise can make it far too light.", "These masses can depend strongly on the U, and with the same U two codes differed by a quarter in one of our tests. Real carriers in such a crystal may hop as small polarons, which are left out.", "The remaining notes are on the crystal's structure and ground state.", "In our tests on five chlorides and bromides, the gap in r²SCAN with a U was up to 1.5 eV too narrow. We have tested no fluoride, whose gap may be several eV too narrow.", "r²SCAN+U can choose the wrong magnetic order, or give one to a crystal that really has none."], "caution": "Some of these results are doubtful; see the notes after them.", "values": {"electron_mass_mₑ": 0.56, "electron_masses_by_direction_mₑ": {"in the ab plane": 0.54, "along c": 0.59}, "electron_density_of_states_mass_mₑ": 0.55, "effective_density_of_conduction_states_at_300_K_per_cm3": 1e+19, "distance_to_the_next_conduction_band_of_its_spin_eV": 1.63, "hole_mass_mₑ": 35, "hole_masses_by_direction_mₑ": {"in the ab plane": 25, "along c": "over 50"}, "hole_density_of_states_mass_mₑ": 20, "effective_density_of_valence_states_at_300_K_per_cm3": 2.2e+21, "distance_to_the_next_valence_band_of_its_spin_eV": 0.16}, "structure": {"cell": {"a": 4.176, "c": 13.204}, "sites": [["K", "4e", 0, 0, 0.3546], ["Mn", "2a", 0, 0, 0], ["F", "4c", 0, 0.5, 0], ["F", "4e", 0, 0, 0.1597]], "relaxed_in": "r²SCAN+U (U = 1.7 eV on Mn)", "starting_structure": "a calculated one from the Materials Project"}, "ground_state": {"method": "r²SCAN+U", "program": "dft", "energy_above_hull_meV_per_atom": 1, "magnetic_order": "antiferromagnetic"}, "notes_on_the_results": {"notes": ["Holes: 25.4 mₑ in the ab plane and 130 along c, with a harmonic mean of 34.6. Their density-of-states mass, with all bands and valleys, is 19.9 mₑ. At the edge's own wavevector, the next band of its spin lies 0.20 eV lower. Among the states within 0.1 eV of the edge, that vertical distance falls to about 0.16 eV.", "The magnetic cell is twice as large as the crystal's primitive cell. That folds the bands, so the next band can be the same one, brought from another wavevector.", "The remaining notes are on the crystal's structure and ground state.", "Learned potentials relaxed some other structures of this formula and put them higher, and DFT didn't calculate them, so one may still be lower."], "on_the_method": {"known_error": "We have no test on magnets or on bands as narrow as its holes', whose masses depend strongly on the functional and the U, and whose real carriers often hop as small polarons."}}, "run_times": {"this_property": ["r²SCAN+U single point with band energies, 5 runs (14 atoms, 200 k-points, spin-polarised): from 16 s (bands at 58 k-points) to 33 s (bands at 320 k-points) on 16 vCPUs (AMD EPYC), summing to 1.9 min.", "BoltzTraP2, band interpolation and Boltzmann transport (14 atoms, 6 bands, 249 irreducible k-points): 4 s on 4 vCPUs (AMD EPYC).", "Together these used 31 vCPU-minutes."]}}